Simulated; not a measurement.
{"material": "Ni₃Si on ZnO(10-10)", "family": "contacts to zinc oxide and gallium oxide", "design": {"semiconductor": "ZnO", "face": "(10-10)", "contact": "Ni3Si"}, "name": "Ni₃Si on ZnO(10-10)", "semiconductor": "ZnO", "semiconductor_face": "(10-10)", "contact": "Ni3Si", "contact_structure": "Cu₃Au type", "contact_space_group": "Pm-3m", "spin": "none, so any magnetic order is left out", "terminating_element": null, "segregated_element": null, "method": "Periodic cells of alternating semiconductor and contact, each with two interfaces and its own orientation of the contact, which takes the strain. The learned potential PET-MAD chose each cell's endings and arrangement. Our DFT code then relaxed all but the semiconductor's middle in r²SCAN (PAW, 480 eV). A barrier joins r²SCAN's Fermi level to the bulk's HSE06 band edges through the electrostatic potential in that middle, with spin–orbit coupling in the valence edge. It and the interface energy are means of the cell's two interfaces. The interface energy is against the bulk semiconductor and the strained contact, whose strain energy is the learned potential's, at the chemical potentials given, which are in the middle of any range that is left free, and against the pure element for any added atoms. That with no reservoir has each cell at the potentials that favour it least, of those that the two crystals allow. A relaxation has settled once its forces are under 0.12 eV/Å and the next step promises under 0.03 eV, or once they are under 0.35 eV/Å and two steps have gained under 0.03 eV.", "check_against_measurements": {"summary": "This method failed its comparison with measurements on such contacts. Against published electron barriers of 28 contacts on ZnO and β-Ga₂O₃, it was 0.57 eV off (root mean square), and 0.28 eV too low on average. The difference between two contacts was 0.75 eV off, which is worse than the 0.25 eV of predicting none, as it makes barriers vary with the metal far more than measured ones do. Compounds and interface energies are unchecked. That comparison came before the search was made to favour stoichiometric faces, and a rerun of most of its cases was still worse than predicting none. The calculated gaps of ZnO and β-Ga₂O₃ are only 2.50 and 4.19 eV, against a measured 3.35 (as quoted in Allen's thesis, University of Canterbury, 2008) and 4.88 (as quoted by Mock et al., Physical Review B 96, 245205, 2017), so hole barriers are probably too low. So these values are this method's, and aren't known to be a real contact's.", "properties": {}}, "notes": ["with one cell, the barrier is that of the arrangement found, and another search could give a different one", "every interface is clean and at 0 K; the search lets the outer 3 to 4 Å of each crystal mix, which for a reactive metal can take up most or all of the contact, as that may be only 11 Å thick", "the search is short and can miss the lowest arrangement, and the barriers have no image lowering or band bending", "the k-mesh is shifted to leave out the zone's centre, so states at a band's very edge aren't sampled; a negative barrier means that the Fermi level lies in the band, and its size is rough", "VASP supplied the band edges' small steps from the k-mesh to the true extrema, and the spin–orbit shift", "in choosing the cells, any more or less O than a stoichiometric face has was priced at whichever end of the semiconductor's range of chemical potentials favours it least"], "caution": "Some of these results are doubtful; see the notes after them.", "electron_barrier_eV": 0.15, "hole_barrier_eV": 2.34, "hse06_band_gap_eV": 2.5, "interface_energy_J_per_m2": 1.09, "interface_energy_with_no_reservoir_J_per_m2": 1.64, "values_are": "means over the cells", "cells_without_a_result": 0, "barrier_standard_error_eV": 0.27, "barrier_standard_error_is": "from the 0.27 eV by which such a contact's cells usually scatter", "chemical_potentials_against_the_elements_eV": {"Zn": -1.64, "O": -1.64, "Ni": -0.29, "Si": -0.87}, "cells": [{"contact_face": "(110)", "contact_strains_percent": [6.7, -6.5], "area_angstrom2": 33.8, "formula": "Ni28O36Si12Zn36", "electron_barrier_eV": 0.15, "hole_barrier_eV": 2.34, "interface_energy_J_per_m2": 1.09, "k_mesh": [6, 6, 1], "largest_force_eV_per_angstrom": 0.091, "relaxation_settled": true, "thickest_mixed_layer_angstrom": 0.0, "contact_atoms": 40, "contact_atoms_over_3.6_angstrom_from_the_semiconductors": 24, "structure_from_the_learned_potential": {"lattice_angstrom": [[3.239, 5.226, 0.0], [-3.239, 5.226, 0.0], [-0.02, 0.017, 38.517]], "species": ["Si", "Si", "Ni", "Ni", "Ni", "Ni", "Ni", "Ni", "Si", "Si", "Zn", "Zn", "O", "O", "O", "O", "Zn", "Zn", "Zn", "Zn", "O", "O", "O", "O", "Zn", "Zn", "Zn", "Zn", "O", "O", "Zn", "O", "Zn", "O", "Zn", "O", "Zn", "O", "Zn", "O", "Zn", "O", "Zn", "O", "Zn", "O", "Zn", "O", "Zn", "O", "Zn", "O", "Zn", "O", "Zn", "O", "Zn", "O", "Zn", "O", "Zn", "O", "O", "O", "Zn", "Zn", "Zn", "Zn", "O", "O", "O", "O", "Zn", "Zn", "Zn", "Zn", "O", "O", "O", "O", "Zn", "Zn", "Si", "Si", "Ni", "Ni", "Ni", "Ni", "Ni", "Ni", "Si", "Si", "Ni", "Ni", "Ni", "Ni", "Si", "Si", "Ni", "Ni", "Ni", "Ni", "Ni", "Ni", "Si", "Si", "Ni", "Ni", "Ni", "Ni", "Ni", "Ni"], "cartesian_positions_angstrom": [[1.625, 7.764, -15.568], [-1.613, 7.763, -15.567], [-1.614, 5.101, -15.524], [1.624, 5.101, -15.524], [0.004, 1.328, -14.367], [0.004, 6.554, -14.367], [0.004, 9.021, -14.085], [0.003, 3.795, -14.085], [-1.615, 5.128, -13.253], [1.624, 5.127, -13.253], [1.611, 2.736, -12.321], [-1.627, 2.736, -12.321], [1.622, 6.015, -11.894], [-1.617, 6.015, -11.893], [1.616, 3.24, -10.372], [-1.623, 3.24, -10.372], [-1.622, 5.188, -10.109], [1.617, 5.188, -10.109], [-0.004, 7.827, -9.401], [-0.004, 2.601, -9.401], [-0.002, 5.857, -9.261], [-0.002, 0.631, -9.261], [-0.001, 8.459, -7.526], [-0.001, 3.234, -7.526], [-0.001, 5.211, -7.396], [-0.002, 10.437, -7.396], [-1.62, 7.84, -6.56], [1.618, 7.84, -6.56], [-1.621, 5.86, -6.511], [1.618, 5.86, -6.511], [1.619, 5.223, -4.643], [1.62, 3.244, -4.691], [-1.62, 5.223, -4.643], [-1.619, 3.244, -4.691], [0.0, 2.62, -3.74], [0.0, 0.64, -3.74], [0.0, 7.846, -3.74], [0.0, 5.866, -3.74], [0.0, 0.008, -1.87], [0.0, 8.479, -1.87], [0.0, 5.233, -1.87], [0.0, 3.253, -1.87], [1.619, 2.62, -0.935], [-1.619, 5.866, -0.935], [-1.619, 2.62, -0.935], [1.619, 5.866, -0.935], [-1.619, 5.233, 0.935], [-1.619, 3.253, 0.935], [1.619, 5.233, 0.935], [1.619, 3.253, 0.935], [0.0, 7.846, 1.87], [0.0, 5.866, 1.87], [0.0, 2.62, 1.87], [0.0, 0.64, 1.87], [0.0, 5.233, 3.74], [0.0, 3.253, 3.74], [0.0, 0.008, 3.74], [0.0, 8.479, 3.74], [-1.619, 2.612, 4.644], [1.619, 5.858, 4.69], [1.62, 2.612, 4.644], [-1.62, 5.858, 4.69], [1.619, 3.254, 6.51], [-1.62, 3.254, 6.51], [1.618, 5.234, 6.561], [-1.621, 5.233, 6.561], [-0.0, 2.607, 7.398], [-0.0, 7.832, 7.398], [-0.001, 0.629, 7.526], [-0.001, 5.855, 7.526], [-0.002, 3.257, 9.26], [-0.003, 8.482, 9.26], [-0.002, 10.453, 9.402], [-0.003, 5.227, 9.403], [1.617, 7.814, 10.109], [-1.622, 7.816, 10.112], [1.617, 5.867, 10.373], [-1.622, 5.868, 10.374], [-1.627, 3.419, 11.89], [1.612, 3.422, 11.894], [1.625, 5.371, 12.322], [-1.618, 5.368, 12.323], [1.606, 7.76, 13.251], [-1.632, 7.763, 13.254], [-0.013, 1.203, 14.089], [-0.016, 6.429, 14.09], [-0.025, 3.96, 14.367], [-0.004, 9.186, 14.368], [-1.634, 7.743, 15.523], [1.605, 7.729, 15.527], [1.606, 5.167, 15.565], [-1.632, 5.174, 15.571], [-0.012, 1.192, 16.745], [-0.018, 6.418, 16.745], [-0.013, 9.012, 16.817], [-0.018, 3.787, 16.817], [-1.633, 7.74, 18.023], [1.606, 7.739, 18.024], [1.604, 5.126, 18.014], [-1.635, 5.126, 18.019], [-0.017, 9.055, 19.281], [-0.015, 3.829, 19.281], [-0.015, 6.443, 19.237], [-0.016, 1.217, 19.236], [-1.633, 5.126, 20.493], [1.606, 5.126, 20.492], [-1.635, 7.736, 20.502], [1.603, 7.738, 20.501], [-0.015, 6.397, 21.701], [-0.016, 1.171, 21.701], [-0.015, 3.804, 21.772], [-0.016, 9.029, 21.772]]}, "structure_relaxed_in_r2scan": {"lattice_angstrom": [[3.239, 5.226, 0.0], [-3.239, 5.226, 0.0], [-0.013, -0.019, 38.474]], "species": ["Si", "Si", "Ni", "Ni", "Ni", "Ni", "Ni", "Ni", "Si", "Si", "Zn", "Zn", "O", "O", "O", "O", "Zn", "Zn", "Zn", "Zn", "O", "O", "O", "O", "Zn", "Zn", "Zn", "Zn", "O", "O", "Zn", "O", "Zn", "O", "Zn", "O", "Zn", "O", "Zn", "O", "Zn", "O", "Zn", "O", "Zn", "O", "Zn", "O", "Zn", "O", "Zn", "O", "Zn", "O", "Zn", "O", "Zn", "O", "Zn", "O", "Zn", "O", "O", "O", "Zn", "Zn", "Zn", "Zn", "O", "O", "O", "O", "Zn", "Zn", "Zn", "Zn", "O", "O", "O", "O", "Zn", "Zn", "Si", "Si", "Ni", "Ni", "Ni", "Ni", "Ni", "Ni", "Si", "Si", "Ni", "Ni", "Ni", "Ni", "Si", "Si", "Ni", "Ni", "Ni", "Ni", "Ni", "Ni", "Si", "Si", "Ni", "Ni", "Ni", "Ni", "Ni", "Ni"], "cartesian_positions_angstrom": [[1.621, 7.798, -15.529], [-1.618, 7.796, -15.528], [-1.618, 5.164, -15.531], [1.621, 5.164, -15.53], [0.002, 1.364, -14.367], [0.002, 6.589, -14.367], [0.001, 9.087, -14.081], [0.002, 3.861, -14.081], [-1.618, 5.187, -13.249], [1.621, 5.188, -13.248], [1.618, 2.762, -12.37], [-1.621, 2.762, -12.37], [1.621, 6.038, -11.867], [-1.618, 6.038, -11.868], [1.618, 3.249, -10.374], [-1.62, 3.25, -10.374], [-1.62, 5.19, -10.114], [1.618, 5.19, -10.113], [-0.001, 7.831, -9.43], [-0.001, 2.606, -9.43], [-0.001, 5.866, -9.25], [-0.001, 0.641, -9.25], [-0.0, 8.458, -7.521], [-0.0, 3.233, -7.521], [-0.001, 5.209, -7.409], [-0.0, 10.435, -7.409], [-1.62, 7.836, -6.572], [1.619, 7.836, -6.572], [-1.62, 5.859, -6.504], [1.619, 5.859, -6.504], [1.619, 5.22, -4.652], [1.619, 3.241, -4.686], [-1.619, 5.22, -4.652], [-1.619, 3.241, -4.686], [0.0, 2.62, -3.74], [0.0, 0.64, -3.74], [0.0, 7.846, -3.74], [0.0, 5.866, -3.74], [0.0, 0.008, -1.87], [0.0, 8.479, -1.87], [0.0, 5.233, -1.87], [0.0, 3.253, -1.87], [1.619, 2.62, -0.935], [-1.619, 5.866, -0.935], [-1.619, 2.62, -0.935], [1.619, 5.866, -0.935], [-1.619, 5.233, 0.935], [-1.619, 3.253, 0.935], [1.619, 5.233, 0.935], [1.619, 3.253, 0.935], [0.0, 7.846, 1.87], [0.0, 5.866, 1.87], [0.0, 2.62, 1.87], [0.0, 0.64, 1.87], [0.0, 5.233, 3.74], [0.0, 3.253, 3.74], [0.0, 0.008, 3.74], [0.0, 8.479, 3.74], [-1.619, 2.608, 4.654], [1.619, 5.854, 4.687], [1.619, 2.608, 4.654], [-1.619, 5.854, 4.687], [1.618, 3.245, 6.507], [-1.621, 3.245, 6.507], [1.618, 5.223, 6.574], [-1.62, 5.223, 6.574], [-0.001, 2.596, 7.413], [-0.001, 7.822, 7.413], [-0.001, 0.619, 7.524], [-0.001, 5.845, 7.524], [-0.002, 3.251, 9.255], [-0.003, 8.477, 9.255], [-0.002, 10.442, 9.434], [-0.002, 5.217, 9.434], [1.617, 7.8, 10.12], [-1.622, 7.8, 10.12], [1.617, 5.859, 10.378], [-1.622, 5.859, 10.379], [-1.629, 3.416, 11.877], [1.609, 3.421, 11.876], [1.617, 5.37, 12.375], [-1.623, 5.367, 12.375], [1.609, 7.787, 13.257], [-1.63, 7.796, 13.257], [-0.006, 1.238, 14.088], [-0.014, 6.463, 14.089], [-0.018, 3.964, 14.378], [-0.004, 9.19, 14.378], [-1.63, 7.769, 15.539], [1.608, 7.756, 15.541], [1.608, 5.172, 15.534], [-1.63, 5.172, 15.542], [-0.007, 1.196, 16.702], [-0.015, 6.422, 16.702], [-0.009, 9.03, 16.832], [-0.014, 3.805, 16.832], [-1.63, 7.763, 18.011], [1.608, 7.762, 18.012], [1.608, 5.154, 17.999], [-1.631, 5.153, 18.006], [-0.014, 9.092, 19.288], [-0.009, 3.867, 19.288], [-0.01, 6.48, 19.197], [-0.013, 1.254, 19.197], [-1.631, 5.148, 20.473], [1.608, 5.148, 20.473], [-1.631, 7.762, 20.482], [1.608, 7.767, 20.482], [-0.01, 6.414, 21.652], [-0.012, 1.189, 21.652], [-0.01, 3.805, 21.782], [-0.012, 9.031, 21.782]]}}], "notes_on_the_results": {"notes": ["at electron barriers under 0.37 eV the Fermi level is inside r²SCAN's own conduction band, whose electrons may hold the barrier up", "the search could add or remove atoms at the chemical potentials given, as if from a reservoir, and the interface energy includes what that gained; had the two crystals been their only source, with pure elements left over, the same cells would give 1.64 J/m², or less if those elements reacted in turn"]}, "run_times": ["structure search with the learned potential PET-MAD, 4 runs (112 to 224 atoms): 595 to 1,247 s each on 16 vCPUs (AMD EPYC, Intel Xeon).", "r²SCAN relaxation in our DFT code (112 atoms): 107 s on 16 vCPUs (AMD EPYC).", "r²SCAN single point in our DFT code (112 atoms): 750 s on 16 vCPUs (AMD EPYC)."]}